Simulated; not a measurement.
{"fragment": "Mo(HBr)(NH2)", "formula": "MoH3NBr", "face": "β-Mo₂N(001)", "about": "Part of a network of reactions for the thermal atomic layer deposition of Mo2N on itself. The slab was cut from the crystal at rev-vdW-DF2's lattice (a = 4.244, c = 7.987 Å), and is 10.3 Å thick, with its lowest 67% of atoms held and Mo and N outermost. In rev-vdW-DF2 it had the lowest surface energy of 12 endings with the film's own formula, of 8 low-index faces that aren't polar, each in its smallest cell. In rev-vdW-DF2's tests of this slab with Cl, CO and an adatom, a finer k-mesh than the energies' moved an energy of adsorption by up to 0.03 eV (1.3%), a wider cell (where the site was the same) by 0.01 eV (0.4%), and more held layers by 0.01 eV (0.6%), where the percentages are of those energies' mean size. In rev-vdW-DF2 3.5% of the bulk crystal's phonon modes are imaginary, down to 125i cm⁻¹, so it may distort, though this slab didn't. By that functional's static energies this ending would take up more N wherever the film is stable, so a lone fragment here binds to a face that would probably be partly covered. Vibrations are taken on a rigid slab, so by the reduced mass the stretch of a bond to one of its N, other than H's, can be a quarter or more too low. The film is taken to be this form of the crystal, though it may grow in another, or be amorphous.", "method": "Plane-wave PAW DFT. rev-vdW-DF2 made the structures and vibrations, from starts that learned potentials proposed, and r²SCAN+rVV10, optB88-vdW and RPBE are single points on those structures. optB88-vdW is close kin to rev-vdW-DF2, so their agreement shows little, and RPBE has no dispersion, so it binds large fragments too weakly. A star marks what is adsorbed. Each fragment is alone in its cell on a clean face, where a film that grows is crowded and rough. Energies are electronic, with no zero-point energy unless they say so. The slab is Mo72N36, with its lowest 72 atoms held, in a cell of 1.08 nm² by 27.5 Å, with a dipole correction. Its k-mesh is 2×2 shifted for structures and 3×3 shifted for energies, which are extrapolated from a Gaussian smearing of 0.2 eV. Each energy had a search for lower electronic states. rev-vdW-DF2's also tested for a magnet, and the other methods have spin only where it found one. Free molecules and solids were relaxed in rev-vdW-DF2 too, in cells and meshes of their own, and each method has one cutoff for them and the slab. Atoms count as bonded within 1.22 times the sum of their covalent radii plus 0.1 Å, and hollows of different stacking aren't told apart. Wavenumbers are with the slab held still, so by the reduced mass the stretch of a bond to one of its atoms is too low, by up to about half where that atom is much the lighter.", "search": "The learned potential PET-MAD relaxed 112 starts, which were made by docking it at random sites. It then tried 64 changes to the lowest. Another learned potential relaxed 144 more starts. DFT relaxed 5 of the proposed structures.", "known_errors": ["Against 9 binding energies of H, O and small molecules on Ru, Rh and Ir, derived from measurements, the mean absolute error was 0.33 eV (29% of the mean size) in rev-vdW-DF2, 0.49 (43%) in r²SCAN+rVV10, 0.33 (29%) in optB88-vdW and 0.29 (25%) in RPBE. In rev-vdW-DF2, all of them were too strong. RPBE's error is mostly that of NH₃ and two alkanes, which it binds too weakly or not at all. In rev-vdW-DF2, 7 differences between them of over 0.2 eV (0.61 on average) were 25% off, and 100% had the right sign. So rev-vdW-DF2 missed our pass mark (0.2 eV and 25%, with differences under 50% off and 85% right in sign). Trends between faces are barely tested. No measured case had a halogen, a precursor or a large ligand, or was on Mo or a compound.", "In all 26 whole reactions that were checked against tabulated enthalpies (of metal halides, carbonyls and RuO₄), all four methods put the way from the gaseous precursor to the film too far uphill, by a mean 1.6 to 1.9 eV a molecule (47% to 57% of the mean size). Their spread doesn't show this error, and how it's shared among the steps is unknown.", "A random 75 early fragments were searched again, about three times as hard and from another seed. In rev-vdW-DF2 that found a state over 0.1 eV lower (3% of a mean formation energy) in 6 of them, by at most 0.8 eV. The larger ones among them had had about 50 to 65 starts on PET-MAD, where later ones have 112."], "first_starts_that_became_something_else_on_PET-MAD": {"Mo(NH2)Br* + H*": 63, "MoH(NH2)Br*": 13, "Mo(NH2)* + Br* + H*": 9, "Mo(NH2)* + HBr*": 7, "others": 6}, "formation_energy_eV": {"reaction": "Mo(solid) + HBr(g) + NH3(g) → Mo(HBr)(NH2)* + 0.5 H2(g)", "rev-vdW-DF2": -0.16, "r²SCAN+rVV10": -0.15, "optB88-vdW": -0.33, "RPBE": 0.81, "range": "1.14 eV, 314% of their mean size (0.18 eV without RPBE)", "signs": "differ, but only by RPBE's"}, "in_rev-vdW-DF2": {"bonded": "Mo to 4 Mo; N to 1 Mo", "bonds_to_the_slab_Å": {"Mo1–Mo(s)": [2.27, 2.73, 2.95, 3.21], "N4–Mo(s)": [2.15]}, "own_bonds_Å": {"Mo1–Br2": 2.6, "Br2–H3": 1.53, "Mo1–N4": 2.09, "N4–H5": 1.03, "N4–H6": 1.03}, "bader_charge_e": -0.19, "bader_charges_e": {"Mo1": 0.47, "Br2": -0.2, "H3": 0.03, "N4": -1.2, "H5": 0.35, "H6": 0.36}, "work_function_eV": {"clean": 4.15, "with_it": 3.52}, "d_band_centre_of_the_bonded_atoms_when_clean_eV": -0.3, "largest_move_of_a_slab_atom_Å": 0.26, "wavenumbers_cm-1": "35 51 84 105 174 187 220 305 404 497 502 608 693 714 1470 1723 3304 3401", "poses_and_their_eV_above_it_on_the_structures_mesh": [["Mo to 4 Mo; N to 1 Mo", 0.0], ["Mo to 5 Mo; N to 1 Mo", 0.03], ["Mo to 4 Mo; N to 1 Mo", 0.08], ["Mo to 4 Mo; N to 1 Mo", 0.13]], "structure_Å": "Mo1 0.00 0.00 1.63; Br2 -1.86 1.30 2.91; H3 -2.30 0.45 4.10; N4 1.78 -1.05 1.93; H5 1.62 -1.96 2.38; H6 2.56 -0.58 2.41; Mo(s) -0.92 -1.13 -0.11; Mo(s) 1.93 1.72 -0.27; Mo(s) -0.87 1.79 -0.24; Mo(s) 1.99 -1.16 -0.20"}, "run_times": ["a search for a fragment's poses with the learned potential PET-MAD (114 atoms): 1,093 s on 16 vCPUs (Intel Xeon).", "relaxations with a learned potential, and not DFT (114 atoms): 27 s on one shared H100.", "rev-vdW-DF2 relaxation of a slab, 6 runs (108 to 114 atoms): 56 to 448 s each on 16 vCPUs (AMD EPYC, Intel Xeon).", "rev-vdW-DF2 single point on a slab, with a search for lower electronic states, 4 runs (108 to 114 atoms): 31 to 1,487 s each on 16 vCPUs (AMD EPYC, Intel Xeon).", "r²SCAN+rVV10 single point on a slab, with a search for lower electronic states, 2 runs (108 to 114 atoms): 198 to 227 s each on 16 vCPUs (AMD EPYC).", "optB88-vdW single point on a slab, with a search for lower electronic states, 2 runs (108 to 114 atoms): 95 to 249 s each on 16 vCPUs (Intel Xeon).", "RPBE single point on a slab, with a search for lower electronic states, 2 runs (108 to 114 atoms): 74 to 122 s each on 16 vCPUs (AMD EPYC, Intel Xeon).", "rev-vdW-DF2 force constants of an adsorbate by finite differences in the DFT code (114 atoms): 823 s on 16 vCPUs (AMD EPYC)."]}